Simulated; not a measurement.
{"reaction": "AlH2(OtBu) → AlH2 + OtBu", "what": "Loss of OtBu from (tert-butoxo)dihydridoaluminium as a radical, in the gas", "ligands": {"OtBu": "tert-butoxo"}, "about": "Each species is calculated as one uncharged molecule in vacuum, in its lowest form found, whatever its form in a real solid, liquid or vapour. Molecules are chosen to fill series, and some have never been made.", "series": ["Loss of OtBu from MH2(OtBu) as a radical, in the gas", "Loss of X from AlH2X as a radical, in the gas", "Loss of OtBu from Al(OtBu)Z2 as a radical, in the gas"], "method": {"program": "The DFT code, in Gaussian basis sets, with all electrons and scalar relativity (X2C).", "structures": "Shapes, conformers and spins were searched with the learned potential OrbMol-v2. The lowest few of each spin were then relaxed in PBE0-D3(BJ), which also gave the harmonic vibrations. That used x2c-TZVPPall on C and H, and the energies' basis on other atoms.", "energies": "Single points on those structures, each with a search for lower electronic states, in x2c-TZVPPall (quadruple zeta from K on) with added diffuse functions, and with no counterpoise correction. Open shells are unrestricted, and so is a singlet where that lowers it. Each species has the spin that is lowest in ωB97M-V, which is the main method. ωB97M(2) is a double hybrid.", "CCSD(T)": "On restricted Hartree–Fock orbitals, in x2c-TZVPPall, plus MP2's change on going to x2c-QZVPPall with added diffuse functions. Hf to Hg instead have cc-pwCVTZ-PP and cc-pwCVQZ-PP, with core potentials. The valence is correlated, with any shells just under it, and the rest is frozen. It isn't extrapolated to a complete basis.", "thermal_terms": "An ideal gas at 1 bar, of rigid rotors with PBE0-D3(BJ)'s unscaled harmonic vibrations. The entropy of modes under about 100 cm⁻¹ is damped by Grimme's formula. Only one conformer counts, so entropies and free energies of floppy molecules are rough. All the methods share these terms, and the spin–orbit shift.", "charges_and_bond_orders": "Intrinsic charges and spin populations come from the DFT code's own form of intrinsic atomic orbitals, and bond orders are Wiberg–Mayer indices in similar orbitals.", "spin_orbit_coupling": "Only degenerate radicals' first-order lowering is counted, from their PBE0 orbitals, or for a free atom from the DFT code's built-in PBE atom."}, "check_against_measurements": "This reaction counts as unchecked, as the check had too few cases like it. On 36 measured main-group bond enthalpies (nearly all to H, halogens or alkyls, and none of them to Ga or In), ωB97M-V is off by a mean of 10 kJ/mol (3.1%), and passes the marks that were set beforehand.", "check_of_the_search": "Of 139 random reactions that were searched again, with 2.5 times the effort and other random starts, 0 of 263 species and 2 of 32 saddles came out over 4 kJ/mol lower. The largest fall in a barrier was 41 kJ/mol (13%). The reaction enthalpies moved by a mean of 0.1 kJ/mol (0.04%). That leaves out 1 whose repeat hadn't ended.", "products_less_reactants": {"enthalpy_at_298_K_kJ_per_mol": {"ωB97M-V": 493.2, "PBE0-D3(BJ)": 461.3, "r²SCAN-D4": 461.0, "ωB97M(2)": 492.7, "CCSD(T)": 494.7}, "agreement": "The 5 values agree on its sign. They span 34 kJ/mol, or 7% of ωB97M-V's.", "its_parts_kJ_per_mol": {"ωB97M-V electronic energy": 507.5, "spin–orbit shift": -0.8, "PBE0-D3(BJ) zero-point energy": -17.8, "heating to 298 K": 4.2}, "PBE0-D3(BJ)_entropy_at_298_K_J_per_mol_K": 162, "ωB97M-V_Gibbs_energy_at_1_bar_kJ_per_mol": {"298 K": 445, "500 K": 411, "700 K": 377}, "D3(BJ)_dispersion's_part_of_PBE0's_value_kJ_per_mol": 8.0}, "the_broken_bond_in_PBE0-D3(BJ)": {"ligand": "OtBu", "distances_Å": {"Al–O": 1.685}, "bond_order": 0.85, "relaxed_force_constant_N_per_m": 400, "ligand's_intrinsic_charge_e": -0.46, "ligand's_Bader_charge_e": -0.84, "electronic_energy_to_part_the_unrelaxed_fragments_kJ_per_mol": 481, "their_relaxation_afterwards_kJ_per_mol": {"the rest": -2, "the ligand": -5}}, "ceilings_on_the_rate": {"method": "A rough ceiling, as no path was searched: the equilibrium constant, times the rate at which the two products would rejoin if every collision of hard spheres 5 Å across did so, and at most kT/h. A barrier to rejoining, a change of spin or the need to line up makes the real rate lower, perhaps by powers of ten. It's the forward rate alone, in the high-pressure limit, so a small molecule at a reactor's pressure can be far slower, and a surface far faster. The rates aren't checked against measurements, and an error of 10 kJ/mol changes one 8-fold at 300 °C. The methods share their entropies, whose error can be tenfold too, and isn't in the spread.", "200 °C": {"log10_of_the_rate_per_s": {"ωB97M-V": -35.9, "PBE0-D3(BJ)": -32.4, "r²SCAN-D4": -32.4, "ωB97M(2)": -35.9, "CCSD(T)": -36.1}, "spread_across_methods_in_powers_of_ten": 3.7, "in_ωB97M-V": {"set_by": "the products' parting", "ΔH_kJ_per_mol": 493, "log10_of_the_prefactor_of_exp(−ΔH/RT)_per_s": 18.5}}, "300 °C": {"log10_of_the_rate_per_s": {"ωB97M-V": -26.4, "PBE0-D3(BJ)": -23.5, "r²SCAN-D4": -23.5, "ωB97M(2)": -26.4, "CCSD(T)": -26.6}, "spread_across_methods_in_powers_of_ten": 3.1, "in_ωB97M-V": {"set_by": "the products' parting", "ΔH_kJ_per_mol": 492, "log10_of_the_prefactor_of_exp(−ΔH/RT)_per_s": 18.4}}, "400 °C": {"log10_of_the_rate_per_s": {"ωB97M-V": -19.7, "PBE0-D3(BJ)": -17.3, "r²SCAN-D4": -17.3, "ωB97M(2)": -19.7, "CCSD(T)": -19.9}, "spread_across_methods_in_powers_of_ten": 2.6, "in_ωB97M-V": {"set_by": "the products' parting", "ΔH_kJ_per_mol": 491, "log10_of_the_prefactor_of_exp(−ΔH/RT)_per_s": 18.4}}}, "species": [{"species": "AlH2(OtBu)", "name": "(tert-butoxo)dihydridoaluminium", "formula": "C4H11AlO", "spin": "singlet", "starts_relaxed": {"by the learned potential": 32, "by DFT, until clearly higher": 2}, "in_PBE0-D3(BJ)": {"bonds_to_the_centre": [{"ligand": "H", "count": 2, "distances_Å": {"Al–H": 1.576}, "bond_order": 0.91, "relaxed_force_constant_N_per_m": 218, "ligand's_intrinsic_charge_e": -0.23}, {"ligand": "OtBu", "count": 1, "distances_Å": {"Al–O": 1.685}, "bond_order": 0.85, "relaxed_force_constant_N_per_m": 400, "ligand's_intrinsic_charge_e": -0.46}], "angles_degrees": {"H–Al–H": [124], "H–Al–O": [116, 121]}, "centre's_charge_e": {"intrinsic": 0.95, "Bader": 2.31}, "dipole_moment_D": 1.14, "highest_filled_level_eV": -7.82, "orbital_gap_eV": 6.83, "zero_point_energy_kJ_per_mol": 365.5, "entropy_at_298_K_J_per_mol_K": 374, "strongest_harmonic_infrared_bands_[cm⁻¹,km/mol]": [[612, 215], [780, 220], [1084, 186], [1237, 168], [1952, 186]], "atoms_Å": "Al 0.000 0.000 0.000; H -1.159 -0.334 -1.015; H -0.060 -0.346 1.545; C 3.314 1.855 -1.390; C 2.589 1.261 -0.193; C 3.396 0.112 0.398; C 2.342 2.331 0.862; O 1.348 0.768 -0.660; H 4.287 2.257 -1.101; H 3.466 1.091 -2.154; H 2.721 2.660 -1.826; H 3.543 -0.668 -0.351; H 2.874 -0.321 1.255; H 4.377 0.452 0.736; H 3.282 2.757 1.219; H 1.737 3.137 0.444; H 1.815 1.907 1.721"}}, {"species": "AlH2", "name": "aluminium dihydride", "formula": "H2Al", "spin": "doublet", "⟨S²⟩_in_ωB97M-V": 0.751, "starts_relaxed": {"by the learned potential": 8, "by DFT, until clearly higher": 3}, "in_PBE0-D3(BJ)": {"bonds_to_the_centre": [{"ligand": "H", "count": 2, "distances_Å": {"Al–H": 1.601}, "bond_order": 0.94, "relaxed_force_constant_N_per_m": 193, "ligand's_intrinsic_charge_e": -0.22}], "angles_degrees": {"H–Al–H": [118]}, "centre's_charge_e": {"intrinsic": 0.43, "Bader": 1.45}, "centre's_intrinsic_spin_population": 0.88, "dipole_moment_D": 0.42, "highest_filled_level_eV": -5.61, "orbital_gap_eV": 3.4, "zero_point_energy_kJ_per_mol": 26.5, "entropy_at_298_K_J_per_mol_K": 214, "strongest_harmonic_infrared_bands_[cm⁻¹,km/mol]": [[760, 200], [1815, 93], [1857, 324]], "atoms_Å": "Al 0.000 0.000 0.000; H -0.313 0.909 1.281; H 1.532 -0.259 -0.386"}}, {"species": "OtBu", "name": "tert-butoxyl radical", "formula": "C4H9O", "smiles": "CC(C)(C)[O]", "spin": "doublet", "⟨S²⟩_in_ωB97M-V": 0.754}], "run_times": ["search over shapes, conformers and spins, with the learned potential OrbMol-v2, 3 runs (3 to 17 atoms): 13 to 109 s each on 4 vCPUs (AMD EPYC, Intel Xeon).", "PBE0-D3(BJ) relaxations and vibrations, in the DFT code (17 atoms): 111 s on 8 vCPUs (AMD EPYC).", "single points in four functionals, with PBE0's charges and bond orders, in the DFT code (17 atoms): 79 s on 8 vCPUs (AMD EPYC).", "PBE0-D3(BJ) relaxations and vibrations, in the DFT code, 2 runs (3 to 14 atoms): 16 to 50 s each on 4 vCPUs (AMD EPYC).", "single points in four functionals, with PBE0's charges and bond orders, in the DFT code, 2 runs (3 to 14 atoms): 10 to 85 s each on 4 vCPUs (AMD EPYC).", "CCSD(T) in a triple-zeta basis, and MP2 in a quadruple-zeta one, in the DFT code, 2 runs (14 to 17 atoms): 80 to 158 s each on 16 vCPUs (AMD EPYC).", "CCSD(T) in a triple-zeta basis, and MP2 in a quadruple-zeta one, in the DFT code (3 atoms): 10 s on 4 vCPUs (AMD EPYC).", "PBE0-D3(BJ) single points of the two unrelaxed fragments, in the DFT code (14 atoms): 13 s on 4 vCPUs (AMD EPYC)."]}